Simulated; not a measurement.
{"formula": "Sc2Co", "space_group": "I4/mcm", "property": "relaxed structure and ground state", "method": {"name": "PBE+D3", "program": "dft", "in_general": "The crystal is relaxed with density functional theory in a plane-wave PAW code, using PBE+D3, with spin. That is PBE, a GGA functional, with the D3(BJ) correction for dispersion forces. DFT starts from a learned potential's guess (PET-MAD or PET-OMat) where that lies near the starting structure, and from the starting structure too where the guess goes far. A few collinear magnetic orders are tried wherever a moment survives, and the relaxation keeps the starting symmetry unless such an order lowers it. All this is at 0 K, for perfectly ordered crystals, without zero-point energy, spin–orbit coupling or a Hubbard U."}, "structure": {"cell": {"a": 6.213, "c": 5.546}, "sites": [["Sc", "8h", 0.1766, 0.6766, 0], ["Co", "4a", 0, 0, 0.25]], "relaxed_in": "PBE+D3", "starting_structure": "a measured one from the Crystallography Open Database", "before_relaxation": {"space_group": "I4/mcm", "cell": {"a": 6.377, "c": 5.618}, "sites": [["Sc", "8h", 0.1744, 0.6744, 0], ["Co", "4a", 0, 0, 0.25]]}}, "values": {"volume_Å3_per_atom": 17.84, "density_g_per_cm3": 4.62, "formation_energy_eV_per_atom": -0.269, "band_gap_eV": 0.0, "magnetic_order": "none"}, "measured": ["Measured at an unlisted temperature: a = 6.377 Å and c = 5.618 Å (Havinga et al., Journal of the Less-Common Metals 27, 169, 1972; COD 1524513). The relaxed volume is 6.3% smaller. In the measured cell, the relaxed fractional coordinates put every atom within 0.02 Å of its measured place."], "notes_on_the_results": {"notes": ["Relaxed Sc₂Co: space group I4/mcm, 6 atoms in the primitive cell, 17.84 Å³ per atom, 4.62 g/cm³", "Neighbours: Sc has 4 Co at 2.68 Å and 11 Sc at 3.06 to 3.54 Å. Co has 8 Sc at 2.68 Å and 2 Co at 2.77 Å.", "Formation energy: −0.269 eV per atom, from hcp Sc (space group P6_3/mmc) and ferromagnetic hcp Co (space group P6_3/mmc).", "Magnetism: no moments. No lower state came from starting with parallel or opposed spins.", "Band gap (PBE+D3): none, so it is a metal. The density of states at the Fermi level, averaged over about 0.1 eV, is 1.17 per eV per atom."]}, "run_times": {"this_calculation": ["PBE+D3 single point, 17 runs: from 5 s (6 atoms, 7×7×7 k-mesh, light settings) to 33 s (12 atoms, 144 k-points, spin-polarised, light settings) on 4 vCPUs, summing to 3.8 min.", "PBE+D3 single point (12 atoms, 180 k-points, spin-polarised, light settings): 12 s on 16 vCPUs (AMD EPYC).", "PBE+D3 relaxation (6 atoms, 7×7×7 k-mesh, 7 steps): 9 s on 4 vCPUs (AMD EPYC).", "PBE+D3 single point with band energies (6 atoms, 8×8×8 k-mesh, bands at 197 k-points): 20 s on 4 vCPUs (Intel Xeon).", "s-dftd3, D3 dispersion energies at several volumes (6 atoms): 1 s on 4 vCPUs (AMD EPYC).", "Together these used 21 vCPU-minutes."]}}